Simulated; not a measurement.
{"material": "TaB on 4H-SiC(0001)", "family": "contacts to silicon carbide", "design": {"semiconductor": "4H-SiC", "face": "(0001)", "contact": "TaB"}, "name": "TaB on 4H-SiC(0001)", "semiconductor": "4H-SiC", "semiconductor_face": "(0001)", "contact": "TaB", "contact_structure": "relaxed from COD 2310099", "contact_space_group": "Cmcm", "spin": "none, so any magnetic order is left out", "terminating_element": null, "segregated_element": null, "method": "Periodic cells of alternating semiconductor and contact, each with two interfaces and its own orientation of the contact, which takes the strain. The learned potential PET-MAD chose each cell's endings and arrangement. Our DFT code then relaxed all but the semiconductor's middle in r²SCAN (PAW, 480 eV). A barrier joins r²SCAN's Fermi level to the bulk's HSE06 band edges through the electrostatic potential in that middle, with spin–orbit coupling in the valence edge. It is the named face's, and the interface energy is the mean of that face's and the opposite one's. The interface energy is against the bulk semiconductor and the strained contact, whose strain energy is the learned potential's, at the chemical potentials given, which are in the middle of any range that is left free, and against the pure element for any added atoms. That with no reservoir has each cell at the potentials that favour it least, of those that the two crystals allow. A relaxation has settled once its forces are under 0.12 eV/Å and the next step promises under 0.03 eV, or once they are under 0.35 eV/Å and two steps have gained under 0.03 eV.", "check_against_measurements": {"summary": "This method failed its comparison with measurements on such contacts. Against 8 published barriers of cleanly laid or reacted contacts on bare 6H-SiC, it was 0.39 eV off (root mean square), and 0.18 eV too high on average. Seven more, on oxygen-covered 3C-SiC, were 0.71 eV too low. Over all 15, the difference between two contacts was 0.51 eV off, which is worse than the 0.41 eV of predicting none, and had the right sign in only 12 of 23 pairs that differ by 0.2 eV or more. Most compounds, and interface energies, are unchecked. The calculated gaps are 0.11 to 0.14 eV under the measured ones in Hara's thesis (Kyoto University). So these values are this method's, and aren't known to be a real contact's.", "properties": {}}, "notes": ["on this polar face the barrier is rough, as the potential's slope in the semiconductor's middle is followed in a straight line to the face", "every interface is clean and at 0 K; the search lets the outer 3 to 4 Å of each crystal mix, which for a reactive metal can take up most or all of the contact, as that may be only 11 Å thick", "the search is short and can miss the lowest arrangement, and the barriers have no image lowering or band bending", "the k-mesh is shifted to leave out the zone's centre, so states at a band's very edge aren't sampled; a negative barrier means that the Fermi level lies in the band, and its size is rough", "VASP supplied the band edges' small steps from the k-mesh to the true extrema, and the spin–orbit shift", "the search could add or remove outer atoms, so the element that meets the contact needn't be the one that usually ends this face"], "electron_barrier_eV": 1.4, "hole_barrier_eV": 1.74, "hse06_band_gap_eV": 3.14, "interface_energy_J_per_m2": 2.88, "interface_energy_with_no_reservoir_J_per_m2": 3.44, "values_are": "means over the cells", "cells_without_a_result": 0, "barrier_standard_error_eV": 0.19, "barrier_standard_error_is": "from the 0.27 eV by which such a contact's cells usually scatter", "chemical_potentials_against_the_elements_eV": {"Si": -0.36, "C": -0.36, "Ta": -0.88, "B": -0.88}, "cells": [{"contact_face": "(021)", "contact_strains_percent": [-0.8, -6.2], "area_angstrom2": 65.5, "formula": "C72B34Si80Ta40", "electron_barrier_eV": 1.46, "hole_barrier_eV": 1.68, "interface_energy_J_per_m2": 2.5, "rough_electron_barrier_at_the_opposite_face_eV": 1.18, "k_mesh": [4, 4, 1], "largest_force_eV_per_angstrom": 0.072, "relaxation_settled": true, "thickest_mixed_layer_angstrom": 0.0, "contact_atoms": 74, "contact_atoms_over_3.6_angstrom_from_the_semiconductors": 52, "structure_from_the_learned_potential": {"lattice_angstrom": [[6.152, 0.0, 0.0], [0.0, 10.655, 0.0], [0.004, -4.343, 37.565]], "species": ["Ta", "Ta", "Ta", "Ta", "Ta", "Ta", "Ta", "Ta", "B", "B", "B", "B", "B", "B", "B", "B", "Ta", "Ta", "Ta", "Ta", "Ta", "Ta", "Ta", "Ta", "Si", "Si", "Si", "Si", "Si", "Si", "Si", "Si", "C", "C", "C", "C", "C", "C", "C", "C", "Si", "Si", "Si", "Si", "Si", "Si", "Si", "Si", "C", "C", "C", "C", "C", "C", "C", "C", "Si", "Si", "Si", "Si", "Si", "Si", "Si", "Si", "C", "C", "C", "C", "C", "C", "C", "C", "Si", "Si", "Si", "Si", "Si", "Si", "Si", "Si", "C", "C", "C", "C", "C", "C", "C", "C", "Si", "Si", "Si", "Si", "Si", "Si", "Si", "Si", "C", "C", "C", "C", "C", "C", "C", "C", "Si", "Si", "Si", "Si", "Si", "Si", "Si", "Si", "C", "C", "C", "C", "C", "C", "C", "C", "Si", "Si", "Si", "Si", "Si", "Si", "Si", "Si", "C", "C", "C", "C", "C", "C", "C", "C", "Si", "Si", "Si", "Si", "Si", "Si", "Si", "Si", "C", "C", "C", "C", "C", "C", "C", "C", "Si", "Si", "Si", "Si", "Si", "Si", "Si", "Si", "C", "C", "C", "C", "C", "C", "C", "C", "Si", "Si", "Si", "Si", "Si", "Si", "Si", "Si", "B", "B", "Ta", "Ta", "Ta", "Ta", "Ta", "Ta", "Ta", "Ta", "B", "B", "B", "B", "B", "B", "B", "B", "Ta", "Ta", "Ta", "Ta", "Ta", "Ta", "Ta", "Ta", "B", "B", "B", "B", "B", "B", "B", "B", "Ta", "Ta", "Ta", "Ta", "Ta", "Ta", "Ta", "Ta", "B", "B", "B", "B", "B", "B", "B", "B"], "cartesian_positions_angstrom": [[1.534, 10.262, -17.002], [4.61, 10.262, -16.999], [-0.003, 4.936, -16.977], [3.072, 4.936, -16.976], [-0.002, 1.981, -16.732], [3.072, 1.981, -16.732], [4.61, 7.312, -16.714], [1.534, 7.31, -16.713], [4.611, 3.498, -15.888], [1.535, 3.498, -15.878], [-0.001, 8.84, -15.86], [3.071, 8.84, -15.861], [-0.001, 10.598, -15.34], [3.069, 10.598, -15.34], [4.612, 5.271, -15.28], [1.536, 5.272, -15.276], [3.083, 6.755, -14.278], [6.139, 6.755, -14.277], [4.608, 1.382, -14.27], [1.532, 1.395, -14.267], [3.082, 3.866, -14.144], [6.141, 3.865, -14.144], [4.611, 9.244, -14.141], [1.535, 9.236, -14.136], [6.142, 0.02, -12.447], [3.077, 0.021, -12.447], [4.612, 7.539, -12.229], [1.535, 7.484, -12.226], [4.613, 2.965, -12.225], [1.538, 3.027, -12.213], [0.166, 5.361, -12.096], [2.918, 5.364, -12.095], [3.074, 0.01, -10.527], [-0.004, 0.01, -10.527], [4.612, 2.702, -10.393], [4.613, 7.936, -10.386], [1.537, 7.94, -10.383], [1.536, 2.705, -10.383], [6.145, 5.321, -10.258], [3.081, 5.321, -10.257], [1.536, 9.763, -9.88], [4.612, 9.762, -9.877], [-0.002, 1.774, -9.818], [3.074, 1.774, -9.818], [-0.001, 7.096, -9.695], [3.076, 7.096, -9.695], [4.613, 4.441, -9.679], [1.537, 4.444, -9.658], [4.613, 9.768, -7.957], [1.537, 9.769, -7.958], [-0.002, 1.771, -7.923], [3.075, 1.771, -7.922], [-0.001, 7.105, -7.837], [3.075, 7.105, -7.837], [4.613, 4.431, -7.822], [1.537, 4.432, -7.808], [1.537, 0.88, -7.282], [4.613, 0.88, -7.281], [-0.0, 8.895, -7.269], [3.075, 8.895, -7.27], [3.077, 3.533, -7.215], [-0.002, 3.534, -7.215], [4.613, 6.216, -7.202], [1.537, 6.218, -7.199], [3.075, 8.889, -5.368], [0.001, 8.888, -5.368], [4.614, 0.885, -5.377], [3.076, 3.542, -5.336], [1.538, 0.887, -5.377], [0.0, 3.541, -5.335], [4.614, 6.214, -5.327], [1.538, 6.217, -5.326], [4.614, 9.77, -4.73], [1.538, 9.772, -4.73], [-0.0, 1.766, -4.726], [4.614, 4.433, -4.713], [3.076, 1.766, -4.726], [1.538, 4.434, -4.714], [-0.001, 7.111, -4.718], [3.076, 7.112, -4.718], [4.614, 9.767, -2.836], [1.538, 9.767, -2.836], [0.0, 1.776, -2.836], [4.614, 4.44, -2.836], [3.076, 1.776, -2.836], [1.538, 4.44, -2.836], [0.0, 7.103, -2.836], [3.076, 7.103, -2.836], [0.0, 0.0, -2.205], [3.076, 0.0, -2.205], [1.538, 2.664, -2.205], [0.0, 5.327, -2.205], [4.614, 2.664, -2.205], [3.076, 5.327, -2.205], [1.538, 7.991, -2.205], [4.614, 7.991, -2.205], [0.0, 0.0, -0.312], [3.076, 0.0, -0.312], [1.538, 2.664, -0.312], [0.0, 5.327, -0.312], [4.614, 2.664, -0.312], [3.076, 5.327, -0.312], [1.538, 7.991, -0.312], [4.614, 7.991, -0.312], [4.614, 9.767, 0.312], [1.538, 9.767, 0.312], [0.0, 1.776, 0.312], [4.614, 4.44, 0.312], [3.076, 1.776, 0.312], [1.538, 4.44, 0.312], [0.0, 7.103, 0.312], [3.076, 7.103, 0.312], [4.614, 9.767, 2.199], [1.538, 9.767, 2.199], [0.0, 1.776, 2.199], [4.614, 4.44, 2.199], [3.076, 1.776, 2.199], [1.538, 4.44, 2.199], [0.0, 7.103, 2.199], [3.076, 7.103, 2.199], [3.076, 8.879, 2.83], [0.0, 8.879, 2.83], [4.614, 0.888, 2.83], [3.076, 3.552, 2.83], [1.538, 0.888, 2.83], [0.0, 3.552, 2.83], [4.614, 6.215, 2.83], [1.538, 6.215, 2.83], [3.076, 8.876, 4.724], [0.001, 8.877, 4.725], [4.615, 0.885, 4.717], [3.077, 3.559, 4.73], [1.539, 0.885, 4.717], [0.001, 3.559, 4.73], [4.615, 6.221, 4.74], [1.538, 6.221, 4.74], [4.614, 9.763, 5.342], [1.539, 9.763, 5.342], [0.001, 1.775, 5.333], [4.614, 4.445, 5.359], [3.077, 1.774, 5.333], [1.539, 4.445, 5.359], [0.001, 7.11, 5.363], [3.076, 7.109, 5.364], [0.001, 1.774, 7.206], [3.077, 1.773, 7.206], [4.615, 9.761, 7.227], [1.538, 9.76, 7.227], [4.615, 4.448, 7.264], [1.539, 4.447, 7.263], [3.077, 7.113, 7.277], [0.0, 7.114, 7.276], [3.076, 10.658, 7.841], [0.001, 10.658, 7.841], [4.614, 2.644, 7.849], [1.539, 2.644, 7.849], [0.002, 5.337, 7.892], [3.077, 5.337, 7.892], [1.539, 8.008, 7.899], [4.614, 8.009, 7.899], [4.614, 2.62, 9.723], [1.538, 2.62, 9.723], [3.073, 10.639, 9.713], [-0.002, 10.639, 9.713], [1.536, 8.009, 9.835], [4.612, 8.009, 9.835], [3.075, 5.337, 9.825], [-0.001, 5.337, 9.825], [4.614, 4.38, 10.364], [1.538, 4.38, 10.364], [1.535, 9.81, 10.406], [4.611, 9.81, 10.406], [-0.0, 1.729, 10.433], [3.076, 1.729, 10.433], [3.074, 7.143, 10.464], [-0.001, 7.143, 10.464], [4.613, 4.134, 12.304], [1.537, 4.134, 12.304], [3.076, 5.687, 12.765], [0.0, 5.687, 12.765], [1.538, 0.334, 12.841], [4.614, 0.334, 12.841], [1.536, 8.2, 12.758], [4.612, 8.2, 12.758], [-0.0, 2.717, 13.076], [3.076, 2.717, 13.076], [-0.0, 9.584, 13.918], [3.075, 9.584, 13.918], [4.613, 4.256, 13.978], [1.537, 4.256, 13.978], [3.075, 0.683, 14.551], [-0.001, 0.683, 14.551], [1.538, 6.034, 14.548], [4.614, 6.034, 14.548], [4.613, 2.208, 15.425], [1.537, 2.208, 15.425], [-0.0, 7.566, 15.314], [3.076, 7.566, 15.314], [4.613, 9.91, 15.614], [1.537, 9.91, 15.614], [-0.001, 4.602, 15.638], [3.075, 4.602, 15.638], [4.613, 6.15, 16.452], [1.537, 6.15, 16.452], [-0.001, 0.777, 16.494], [3.075, 0.777, 16.494], [4.614, 7.877, 17.1], [1.538, 7.877, 17.099], [-0.0, 2.542, 17.16], [3.076, 2.542, 17.16], [4.613, 4.068, 18.007], [1.537, 4.068, 18.007], [-0.0, 9.386, 17.996], [3.075, 9.386, 17.996], [4.614, 1.112, 18.228], [1.538, 1.112, 18.228], [0.0, 6.455, 18.192], [3.076, 6.455, 18.192], [4.614, 7.964, 19.084], [1.538, 7.964, 19.084], [-0.0, 2.639, 19.092], [3.075, 2.639, 19.092], [4.614, 9.712, 19.737], [1.538, 9.712, 19.738], [0.0, 4.38, 19.743], [3.076, 4.38, 19.743]]}, "structure_relaxed_in_r2scan": {"lattice_angstrom": [[6.152, 0.0, 0.0], [0.0, 10.655, 0.0], [0.0, -4.274, 37.619]], "species": ["Ta", "Ta", "Ta", "Ta", "Ta", "Ta", "Ta", "Ta", "B", "B", "B", "B", "B", "B", "B", "B", "Ta", "Ta", "Ta", "Ta", "Ta", "Ta", "Ta", "Ta", "Si", "Si", "Si", "Si", "Si", "Si", "Si", "Si", "C", "C", "C", "C", "C", "C", "C", "C", "Si", "Si", "Si", "Si", "Si", "Si", "Si", "Si", "C", "C", "C", "C", "C", "C", "C", "C", "Si", "Si", "Si", "Si", "Si", "Si", "Si", "Si", "C", "C", "C", "C", "C", "C", "C", "C", "Si", "Si", "Si", "Si", "Si", "Si", "Si", "Si", "C", "C", "C", "C", "C", "C", "C", "C", "Si", "Si", "Si", "Si", "Si", "Si", "Si", "Si", "C", "C", "C", "C", "C", "C", "C", "C", "Si", "Si", "Si", "Si", "Si", "Si", "Si", "Si", "C", "C", "C", "C", "C", "C", "C", "C", "Si", "Si", "Si", "Si", "Si", "Si", "Si", "Si", "C", "C", "C", "C", "C", "C", "C", "C", "Si", "Si", "Si", "Si", "Si", "Si", "Si", "Si", "C", "C", "C", "C", "C", "C", "C", "C", "Si", "Si", "Si", "Si", "Si", "Si", "Si", "Si", "C", "C", "C", "C", "C", "C", "C", "C", "Si", "Si", "Si", "Si", "Si", "Si", "Si", "Si", "B", "B", "Ta", "Ta", "Ta", "Ta", "Ta", "Ta", "Ta", "Ta", "B", "B", "B", "B", "B", "B", "B", "B", "Ta", "Ta", "Ta", "Ta", "Ta", "Ta", "Ta", "Ta", "B", "B", "B", "B", "B", "B", "B", "B", "Ta", "Ta", "Ta", "Ta", "Ta", "Ta", "Ta", "Ta", "B", "B", "B", "B", "B", "B", "B", "B"], "cartesian_positions_angstrom": [[1.537, 10.243, -16.936], [4.613, 10.244, -16.935], [-0.0, 4.916, -16.958], [3.075, 4.916, -16.958], [0.0, 1.974, -16.698], [3.075, 1.974, -16.698], [4.613, 7.305, -16.685], [1.537, 7.305, -16.686], [4.613, 3.511, -15.865], [1.538, 3.513, -15.866], [-0.001, 8.84, -15.826], [3.076, 8.84, -15.826], [0.001, 10.594, -15.26], [3.074, 10.594, -15.26], [4.613, 5.269, -15.273], [1.538, 5.269, -15.27], [3.077, 6.752, -14.257], [6.149, 6.752, -14.257], [4.613, 1.402, -14.265], [1.537, 1.409, -14.262], [3.078, 3.89, -14.15], [6.149, 3.89, -14.15], [4.613, 9.204, -14.112], [1.537, 9.198, -14.114], [6.155, 0.001, -12.489], [3.072, 0.001, -12.489], [4.614, 7.444, -12.216], [1.538, 7.448, -12.215], [4.614, 3.036, -12.226], [1.538, 3.051, -12.222], [0.023, 5.406, -12.108], [3.055, 5.405, -12.108], [3.076, 0.011, -10.53], [-0.0, 0.011, -10.53], [4.614, 2.707, -10.388], [4.614, 7.934, -10.378], [1.538, 7.937, -10.379], [1.538, 2.708, -10.385], [6.149, 5.326, -10.254], [3.079, 5.326, -10.254], [1.538, 9.766, -9.891], [4.614, 9.765, -9.892], [-0.0, 1.767, -9.83], [3.076, 1.767, -9.83], [0.001, 7.099, -9.689], [3.075, 7.099, -9.689], [4.614, 4.44, -9.669], [1.538, 4.443, -9.67], [4.614, 9.768, -7.951], [1.538, 9.772, -7.952], [0.0, 1.775, -7.919], [3.075, 1.775, -7.919], [-0.001, 7.107, -7.826], [3.077, 7.108, -7.826], [4.614, 4.435, -7.81], [1.538, 4.437, -7.812], [1.538, 0.881, -7.286], [4.614, 0.88, -7.29], [0.001, 8.898, -7.272], [3.075, 8.899, -7.271], [3.075, 3.535, -7.22], [0.001, 3.534, -7.22], [4.614, 6.218, -7.201], [1.538, 6.219, -7.203], [3.076, 8.888, -5.365], [-0.0, 8.888, -5.365], [4.614, 0.885, -5.378], [3.076, 3.541, -5.335], [1.538, 0.887, -5.375], [0.0, 3.541, -5.335], [4.614, 6.213, -5.323], [1.538, 6.214, -5.325], [4.614, 9.772, -4.733], [1.538, 9.772, -4.733], [-0.001, 1.767, -4.73], [4.614, 4.432, -4.716], [3.077, 1.767, -4.73], [1.538, 4.434, -4.716], [0.0, 7.111, -4.72], [3.076, 7.111, -4.72], [4.614, 9.767, -2.836], [1.538, 9.767, -2.836], [0.0, 1.776, -2.836], [4.614, 4.44, -2.836], [3.076, 1.776, -2.836], [1.538, 4.44, -2.836], [0.0, 7.103, -2.836], [3.076, 7.103, -2.836], [0.0, 0.0, -2.205], [3.076, 0.0, -2.205], [1.538, 2.664, -2.205], [0.0, 5.327, -2.205], [4.614, 2.664, -2.205], [3.076, 5.327, -2.205], [1.538, 7.991, -2.205], [4.614, 7.991, -2.205], [0.0, 0.0, -0.312], [3.076, 0.0, -0.312], [1.538, 2.664, -0.312], [0.0, 5.327, -0.312], [4.614, 2.664, -0.312], [3.076, 5.327, -0.312], [1.538, 7.991, -0.312], [4.614, 7.991, -0.312], [4.614, 9.767, 0.312], [1.538, 9.767, 0.312], [0.0, 1.776, 0.312], [4.614, 4.44, 0.312], [3.076, 1.776, 0.312], [1.538, 4.44, 0.312], [0.0, 7.103, 0.312], [3.076, 7.103, 0.312], [4.614, 9.767, 2.199], [1.538, 9.767, 2.199], [0.0, 1.776, 2.199], [4.614, 4.44, 2.199], [3.076, 1.776, 2.199], [1.538, 4.44, 2.199], [0.0, 7.103, 2.199], [3.076, 7.103, 2.199], [3.076, 8.879, 2.83], [0.0, 8.879, 2.83], [4.614, 0.888, 2.83], [3.076, 3.552, 2.83], [1.538, 0.888, 2.83], [0.0, 3.552, 2.83], [4.614, 6.215, 2.83], [1.538, 6.215, 2.83], [3.076, 8.876, 4.722], [-0.0, 8.875, 4.722], [4.613, 0.886, 4.717], [3.076, 3.552, 4.728], [1.538, 0.885, 4.717], [-0.0, 3.552, 4.728], [4.613, 6.214, 4.73], [1.538, 6.213, 4.73], [4.614, 9.766, 5.346], [1.538, 9.765, 5.346], [0.0, 1.772, 5.344], [4.614, 4.44, 5.362], [3.075, 1.772, 5.343], [1.538, 4.439, 5.362], [0.0, 7.103, 5.357], [3.075, 7.104, 5.357], [0.0, 1.769, 7.219], [3.076, 1.77, 7.219], [4.613, 9.762, 7.23], [1.538, 9.763, 7.23], [4.613, 4.441, 7.262], [1.538, 4.442, 7.262], [3.076, 7.108, 7.254], [0.0, 7.107, 7.254], [3.076, 10.655, 7.859], [-0.0, 10.654, 7.859], [4.614, 2.643, 7.866], [1.538, 2.644, 7.865], [-0.0, 5.338, 7.894], [3.076, 5.339, 7.894], [1.538, 7.999, 7.88], [4.614, 7.998, 7.88], [4.614, 2.633, 9.741], [1.538, 2.633, 9.741], [3.076, 10.645, 9.741], [0.0, 10.645, 9.741], [1.538, 8.0, 9.79], [4.614, 8.0, 9.79], [3.076, 5.338, 9.81], [0.0, 5.338, 9.81], [4.614, 4.391, 10.389], [1.538, 4.391, 10.389], [1.538, 9.777, 10.414], [4.614, 9.777, 10.415], [0.0, 1.75, 10.452], [3.076, 1.75, 10.452], [3.076, 7.135, 10.466], [0.0, 7.135, 10.466], [4.614, 4.184, 12.321], [1.538, 4.184, 12.321], [3.076, 5.745, 12.849], [-0.0, 5.745, 12.849], [1.538, 0.325, 12.875], [4.614, 0.325, 12.876], [1.538, 8.228, 12.914], [4.614, 8.229, 12.914], [0.0, 2.74, 13.132], [3.076, 2.74, 13.132], [-0.0, 9.625, 13.998], [3.076, 9.625, 13.998], [4.614, 4.323, 14.001], [1.538, 4.322, 14.001], [3.076, 0.734, 14.564], [-0.0, 0.734, 14.564], [1.538, 6.1, 14.599], [4.614, 6.1, 14.6], [4.614, 2.268, 15.477], [1.538, 2.268, 15.478], [-0.0, 7.621, 15.403], [3.076, 7.621, 15.403], [4.614, 9.999, 15.668], [1.538, 9.999, 15.669], [-0.0, 4.67, 15.684], [3.076, 4.67, 15.684], [4.614, 6.212, 16.523], [1.538, 6.211, 16.524], [-0.0, 0.855, 16.579], [3.076, 0.855, 16.579], [4.614, 7.937, 17.163], [1.538, 7.936, 17.163], [-0.0, 2.6, 17.215], [3.076, 2.6, 17.215], [4.614, 4.13, 18.083], [1.538, 4.129, 18.084], [-0.0, 9.443, 18.071], [3.076, 9.443, 18.071], [4.614, 1.179, 18.302], [1.538, 1.18, 18.302], [-0.0, 6.515, 18.264], [3.076, 6.515, 18.264], [4.614, 8.023, 19.165], [1.538, 8.024, 19.164], [-0.0, 2.709, 19.177], [3.076, 2.709, 19.177], [4.614, 9.764, 19.799], [1.538, 9.764, 19.798], [-0.0, 4.436, 19.811], [3.076, 4.436, 19.811]]}}, {"contact_face": "(111)", "contact_strains_percent": [-1.1, -5.3], "area_angstrom2": 57.4, "formula": "C63B35Si63Ta36", "electron_barrier_eV": 1.34, "hole_barrier_eV": 1.79, "interface_energy_J_per_m2": 3.27, "rough_electron_barrier_at_the_opposite_face_eV": 1.65, "k_mesh": [6, 4, 1], "largest_force_eV_per_angstrom": 0.089, "relaxation_settled": true, "thickest_mixed_layer_angstrom": 0.0, "contact_atoms": 71, "contact_atoms_over_3.6_angstrom_from_the_semiconductors": 48, "structure_from_the_learned_potential": {"lattice_angstrom": [[0.0, 5.327, 0.0], [-10.765, -2.664, 0.0], [-3.757, -3.367, 36.404]], "species": ["B", "B", "B", "Ta", "Ta", "Ta", "Ta", "Ta", "Ta", "B", "B", "B", "B", "B", "B", "Ta", "Ta", "Ta", "Ta", "Ta", "Ta", "B", "B", "C", "C", "C", "C", "C", "C", "C", "Si", "Si", "Si", "Si", "Si", "Si", "Si", "C", "C", "C", "C", "C", "C", "C", "Si", "Si", "Si", "Si", "Si", "Si", "Si", "C", "C", "C", "C", "C", "C", "C", "Si", "Si", "Si", "Si", "Si", "Si", "Si", "C", "C", "C", "C", "C", "C", "C", "Si", "Si", "Si", "Si", "Si", "Si", "Si", "C", "C", "C", "C", "C", "C", "C", "Si", "Si", "Si", "Si", "Si", "Si", "Si", "C", "C", "C", "C", "C", "C", "C", "Si", "Si", "Si", "Si", "Si", "Si", "Si", "C", "C", "C", "C", "C", "C", "C", "Si", "Si", "Si", "Si", "Si", "Si", "Si", "C", "C", "C", "C", "C", "C", "C", "Si", "Si", "Si", "Si", "Si", "Si", "Si", "C", "C", "C", "C", "C", "C", "C", "Si", "Si", "Si", "Si", "Si", "Si", "Si", "B", "B", "Ta", "B", "Ta", "Ta", "Ta", "B", "Ta", "Ta", "B", "B", "B", "B", "B", "Ta", "Ta", "Ta", "Ta", "Ta", "Ta", "B", "B", "B", "B", "B", "B", "Ta", "Ta", "Ta", "Ta", "Ta", "Ta", "B", "B", "B", "B", "B", "B", "Ta", "Ta", "Ta", "Ta", "Ta", "Ta", "B", "B", "B"], "cartesian_positions_angstrom": [[-8.818, 0.45, -15.114], [-5.226, 3.123, -15.097], [-1.642, 0.469, -15.096], [-3.854, -0.323, -14.929], [-0.267, 2.307, -14.934], [-7.434, 2.303, -14.928], [-10.294, 2.28, -14.45], [-3.094, 2.302, -14.433], [-6.676, -0.38, -14.426], [-1.723, 4.178, -14.303], [-8.889, -1.182, -14.298], [-5.283, 1.488, -14.251], [-3.014, 4.107, -13.022], [-10.192, -1.279, -12.958], [-6.613, 1.409, -12.908], [-8.86, 0.551, -12.7], [-5.18, 3.226, -12.676], [-1.673, 0.539, -12.482], [-0.95, 3.211, -12.321], [-8.066, 3.194, -12.256], [-4.491, 0.57, -12.154], [-10.258, 2.472, -12.059], [-6.618, -0.178, -12.026], [-4.632, 2.598, -10.474], [-0.036, 5.302, -10.47], [-6.137, 0.003, -10.417], [-3.067, 0.056, -10.408], [-9.2, 0.0, -10.387], [-1.536, 2.619, -10.356], [-7.701, 2.701, -10.224], [-4.588, -0.958, -9.817], [-10.733, -0.895, -9.784], [-3.083, 1.795, -9.765], [-1.588, 4.432, -9.778], [-9.224, 1.751, -9.763], [-6.173, 1.795, -9.763], [-7.686, -0.854, -9.702], [-4.609, -0.899, -7.911], [-10.76, -0.903, -7.888], [-1.543, 4.438, -7.89], [-3.086, 1.781, -7.873], [-6.145, 1.767, -7.869], [-9.245, 1.774, -7.863], [-7.681, -0.87, -7.828], [-4.614, 0.88, -7.254], [-0.004, 3.543, -7.251], [-1.54, 0.89, -7.254], [-6.145, 3.546, -7.244], [-3.08, 3.549, -7.248], [-9.226, -1.78, -7.237], [-7.692, 0.901, -7.226], [-1.537, 0.885, -5.358], [-9.228, -1.775, -5.344], [-10.77, 0.884, -5.354], [-6.145, 3.551, -5.348], [-7.691, 0.894, -5.336], [-3.076, 3.551, -5.354], [-4.612, 0.881, -5.355], [-10.767, -0.889, -4.725], [-7.688, -0.887, -4.725], [-9.231, 1.776, -4.723], [-4.612, -0.889, -4.723], [-6.148, 1.775, -4.724], [-1.539, 4.438, -4.727], [-3.076, 1.772, -4.729], [-10.765, -0.888, -2.836], [-7.69, -0.888, -2.836], [-9.227, 1.776, -2.836], [-4.614, -0.888, -2.836], [-6.152, 1.776, -2.836], [-1.538, 4.44, -2.836], [-3.076, 1.776, -2.836], [-9.227, 0.0, -2.205], [-6.152, 0.0, -2.205], [-7.69, 2.664, -2.205], [-3.076, 0.0, -2.205], [-4.614, 2.664, -2.205], [0.0, 0.0, -2.205], [-1.538, 2.664, -2.205], [-9.227, 0.0, -0.312], [-6.152, 0.0, -0.312], [-7.69, 2.664, -0.312], [-3.076, 0.0, -0.312], [-4.614, 2.664, -0.312], [0.0, 0.0, -0.312], [-1.538, 2.664, -0.312], [-10.765, -0.888, 0.312], [-7.69, -0.888, 0.312], [-9.227, 1.776, 0.312], [-4.614, -0.888, 0.312], [-6.152, 1.776, 0.312], [-1.538, 4.44, 0.312], [-3.076, 1.776, 0.312], [-10.765, -0.888, 2.199], [-7.69, -0.888, 2.199], [-9.227, 1.776, 2.199], [-4.614, -0.888, 2.199], [-6.152, 1.776, 2.199], [-1.538, 4.44, 2.199], [-3.076, 1.776, 2.199], [-1.538, 0.888, 2.83], [-9.227, -1.776, 2.83], [-10.765, 0.888, 2.83], [-6.152, 3.552, 2.83], [-7.69, 0.888, 2.83], [-3.076, 3.552, 2.83], [-4.614, 0.888, 2.83], [-1.533, 0.887, 4.733], [-9.229, -1.773, 4.741], [-10.764, 0.887, 4.726], [-6.157, 3.554, 4.729], [-7.688, 0.886, 4.725], [-3.078, 3.555, 4.724], [-4.61, 0.895, 4.726], [-10.768, -0.88, 5.362], [-7.69, -0.883, 5.36], [-9.224, 1.77, 5.348], [-4.62, -0.88, 5.336], [-6.153, 1.774, 5.343], [-1.538, 4.431, 5.346], [-3.066, 1.782, 5.345], [-4.622, -0.874, 7.222], [-6.15, 1.774, 7.234], [-9.219, 1.764, 7.236], [-1.543, 4.424, 7.24], [-3.061, 1.786, 7.24], [-7.687, -0.88, 7.268], [-0.008, 1.785, 7.271], [-4.61, 2.675, 7.821], [-10.762, 2.654, 7.831], [-3.079, 0.003, 7.836], [-7.688, 2.662, 7.862], [-6.144, 0.012, 7.892], [-9.229, -0.005, 7.906], [-1.543, 2.667, 7.926], [-10.764, 2.628, 9.682], [-4.612, 2.672, 9.684], [-3.078, -0.008, 9.705], [-7.691, 2.647, 9.753], [-9.222, -0.034, 9.844], [-6.131, 0.009, 9.838], [-1.561, 2.645, 9.942], [-6.134, 1.845, 10.37], [-4.563, -0.921, 10.385], [-1.529, 4.517, 10.38], [-9.254, 1.758, 10.407], [-3.174, 1.713, 10.42], [-7.663, -0.936, 10.462], [-10.752, -0.996, 10.484], [-3.428, 1.291, 12.442], [-7.123, -1.365, 12.486], [-5.639, 0.422, 12.498], [-10.593, 1.309, 12.544], [-1.984, 3.112, 12.537], [-9.23, -2.184, 12.703], [-4.885, 3.104, 12.926], [-10.642, -0.338, 13.081], [-1.254, 0.433, 13.049], [-8.466, 0.485, 13.108], [-7.107, 2.319, 13.164], [-3.485, -0.358, 13.152], [-4.817, -0.446, 14.565], [-1.24, 2.231, 14.628], [-8.411, 2.23, 14.674], [-3.433, 1.424, 14.765], [-7.01, -1.24, 14.803], [-10.618, 1.419, 14.849], [-6.273, 1.401, 15.236], [-2.693, 4.063, 15.246], [-9.877, -1.258, 15.274], [-4.886, 3.247, 15.389], [-1.311, 0.591, 15.435], [-8.48, 0.588, 15.459], [-9.8, 0.507, 16.865], [-6.207, 3.17, 16.84], [-2.626, 0.507, 16.83], [-8.412, 2.371, 17.034], [-4.828, -0.298, 16.997], [-1.246, 2.366, 17.028], [-0.497, 5.009, 17.5], [-7.665, -0.317, 17.498], [-4.084, 2.345, 17.476], [-9.874, -1.126, 17.686], [-6.282, 1.54, 17.664], [-2.701, 4.202, 17.664], [-0.42, 1.459, 19.074], [-7.592, 1.463, 19.072], [-4.01, 4.126, 19.056], [-9.798, 0.658, 19.257], [-6.21, 3.326, 19.247], [-2.627, 0.656, 19.244], [-1.88, 3.292, 19.72], [-9.051, -2.027, 19.734], [-5.464, 0.64, 19.718], [-0.492, 5.148, 19.91], [-7.665, -0.166, 19.92], [-4.082, 2.492, 19.89]]}, "structure_relaxed_in_r2scan": {"lattice_angstrom": [[0.0, 5.327, 0.0], [-10.765, -2.664, 0.0], [-3.741, -3.284, 36.448]], "species": ["B", "B", "B", "Ta", "Ta", "Ta", "Ta", "Ta", "Ta", "B", "B", "B", "B", "B", "B", "Ta", "Ta", "Ta", "Ta", "Ta", "Ta", "B", "B", "C", "C", "C", "C", "C", "C", "C", "Si", "Si", "Si", "Si", "Si", "Si", "Si", "C", "C", "C", "C", "C", "C", "C", "Si", "Si", "Si", "Si", "Si", "Si", "Si", "C", "C", "C", "C", "C", "C", "C", "Si", "Si", "Si", "Si", "Si", "Si", "Si", "C", "C", "C", "C", "C", "C", "C", "Si", "Si", "Si", "Si", "Si", "Si", "Si", "C", "C", "C", "C", "C", "C", "C", "Si", "Si", "Si", "Si", "Si", "Si", "Si", "C", "C", "C", "C", "C", "C", "C", "Si", "Si", "Si", "Si", "Si", "Si", "Si", "C", "C", "C", "C", "C", "C", "C", "Si", "Si", "Si", "Si", "Si", "Si", "Si", "C", "C", "C", "C", "C", "C", "C", "Si", "Si", "Si", "Si", "Si", "Si", "Si", "C", "C", "C", "C", "C", "C", "C", "Si", "Si", "Si", "Si", "Si", "Si", "Si", "B", "B", "Ta", "B", "Ta", "Ta", "Ta", "B", "Ta", "Ta", "B", "B", "B", "B", "B", "Ta", "Ta", "Ta", "Ta", "Ta", "Ta", "B", "B", "B", "B", "B", "B", "Ta", "Ta", "Ta", "Ta", "Ta", "Ta", "B", "B", "B", "B", "B", "B", "Ta", "Ta", "Ta", "Ta", "Ta", "Ta", "B", "B", "B"], "cartesian_positions_angstrom": [[-8.84, 0.413, -15.124], [-5.244, 3.081, -15.111], [-1.658, 0.432, -15.12], [-3.874, -0.359, -14.944], [-0.284, 2.274, -14.949], [-7.454, 2.278, -14.946], [-10.308, 2.254, -14.486], [-3.109, 2.262, -14.46], [-6.697, -0.409, -14.444], [-1.744, 4.159, -14.322], [-8.909, -1.206, -14.314], [-5.3, 1.466, -14.273], [-3.033, 4.073, -13.052], [-10.221, -1.325, -12.968], [-6.64, 1.374, -12.92], [-8.881, 0.524, -12.686], [-5.153, 3.186, -12.671], [-1.696, 0.505, -12.509], [-1.001, 3.188, -12.332], [-8.077, 3.163, -12.272], [-4.511, 0.532, -12.189], [-10.274, 2.408, -12.052], [-6.634, -0.204, -12.038], [-4.642, 2.61, -10.47], [-0.016, 5.312, -10.451], [-6.147, 0.001, -10.433], [-3.05, 0.066, -10.449], [-9.191, 0.014, -10.372], [-1.539, 2.631, -10.352], [-7.7, 2.707, -10.236], [-4.59, -0.949, -9.836], [-10.722, -0.877, -9.778], [-3.086, 1.796, -9.768], [-1.567, 4.448, -9.78], [-9.22, 1.763, -9.756], [-6.177, 1.796, -9.763], [-7.684, -0.852, -9.701], [-4.604, -0.886, -7.92], [-10.755, -0.895, -7.88], [-1.54, 4.447, -7.891], [-3.083, 1.786, -7.876], [-6.145, 1.769, -7.867], [-9.238, 1.781, -7.852], [-7.676, -0.867, -7.826], [-4.612, 0.888, -7.255], [0.002, 3.551, -7.248], [-1.536, 0.897, -7.256], [-6.141, 3.552, -7.248], [-3.077, 3.556, -7.254], [-9.223, -1.773, -7.232], [-7.69, 0.903, -7.223], [-1.538, 0.889, -5.356], [-9.226, -1.77, -5.339], [-10.771, 0.888, -5.349], [-6.142, 3.554, -5.35], [-7.689, 0.898, -5.334], [-3.076, 3.555, -5.356], [-4.611, 0.883, -5.354], [-10.766, -0.886, -4.726], [-7.685, -0.884, -4.726], [-9.23, 1.78, -4.723], [-4.61, -0.886, -4.725], [-6.147, 1.778, -4.725], [-1.539, 4.442, -4.728], [-3.075, 1.776, -4.731], [-10.765, -0.888, -2.836], [-7.69, -0.888, -2.836], [-9.227, 1.776, -2.836], [-4.614, -0.888, -2.836], [-6.152, 1.776, -2.836], [-1.538, 4.44, -2.836], [-3.076, 1.776, -2.836], [-9.227, 0.0, -2.205], [-6.152, 0.0, -2.205], [-7.69, 2.664, -2.205], [-3.076, 0.0, -2.205], [-4.614, 2.664, -2.205], [0.0, 0.0, -2.205], [-1.538, 2.664, -2.205], [-9.227, 0.0, -0.312], [-6.152, 0.0, -0.312], [-7.69, 2.664, -0.312], [-3.076, 0.0, -0.312], [-4.614, 2.664, -0.312], [0.0, 0.0, -0.312], [-1.538, 2.664, -0.312], [-10.765, -0.888, 0.312], [-7.69, -0.888, 0.312], [-9.227, 1.776, 0.312], [-4.614, -0.888, 0.312], [-6.152, 1.776, 0.312], [-1.538, 4.44, 0.312], [-3.076, 1.776, 0.312], [-10.765, -0.888, 2.199], [-7.69, -0.888, 2.199], [-9.227, 1.776, 2.199], [-4.614, -0.888, 2.199], [-6.152, 1.776, 2.199], [-1.538, 4.44, 2.199], [-3.076, 1.776, 2.199], [-1.538, 0.888, 2.83], [-9.227, -1.776, 2.83], [-10.765, 0.888, 2.83], [-6.152, 3.552, 2.83], [-7.69, 0.888, 2.83], [-3.076, 3.552, 2.83], [-4.614, 0.888, 2.83], [-1.53, 0.881, 4.728], [-9.226, -1.78, 4.741], [-10.763, 0.882, 4.722], [-6.157, 3.547, 4.727], [-7.688, 0.879, 4.721], [-3.08, 3.547, 4.718], [-4.608, 0.887, 4.72], [-10.764, -0.885, 5.363], [-7.689, -0.889, 5.365], [-9.222, 1.761, 5.351], [-4.62, -0.887, 5.337], [-6.152, 1.765, 5.34], [-1.541, 4.424, 5.341], [-3.064, 1.773, 5.342], [-4.623, -0.888, 7.219], [-6.148, 1.759, 7.223], [-9.217, 1.75, 7.237], [-1.547, 4.413, 7.223], [-3.059, 1.769, 7.23], [-7.685, -0.891, 7.274], [-0.001, 1.777, 7.268], [-4.607, 2.658, 7.812], [-10.768, 2.64, 7.82], [-3.08, -0.013, 7.839], [-7.682, 2.647, 7.864], [-6.141, -0.001, 7.896], [-9.226, -0.017, 7.93], [-1.541, 2.655, 7.919], [-10.772, 2.603, 9.65], [-4.6, 2.642, 9.662], [-3.085, -0.031, 9.702], [-7.678, 2.63, 9.737], [-9.233, -0.04, 9.885], [-6.13, -0.015, 9.855], [-1.555, 2.629, 9.916], [-6.119, 1.839, 10.357], [-4.552, -0.966, 10.404], [-1.531, 4.512, 10.378], [-9.265, 1.787, 10.429], [-3.165, 1.696, 10.416], [-7.678, -0.964, 10.483], [-10.771, -1.053, 10.517], [-3.444, 1.318, 12.429], [-7.144, -1.326, 12.497], [-5.657, 0.452, 12.531], [-10.588, 1.31, 12.564], [-1.988, 3.12, 12.561], [-9.255, -2.164, 12.708], [-4.913, 3.137, 12.942], [-10.658, -0.303, 13.206], [-1.263, 0.451, 13.0], [-8.481, 0.521, 13.164], [-7.116, 2.347, 13.138], [-3.494, -0.329, 13.155], [-4.822, -0.422, 14.586], [-1.244, 2.257, 14.639], [-8.428, 2.263, 14.71], [-3.441, 1.453, 14.768], [-7.024, -1.203, 14.82], [-10.633, 1.453, 14.877], [-6.28, 1.431, 15.244], [-2.696, 4.091, 15.247], [-9.88, -1.225, 15.307], [-4.889, 3.288, 15.387], [-1.318, 0.631, 15.43], [-8.483, 0.637, 15.491], [-9.813, 0.545, 16.901], [-6.216, 3.205, 16.863], [-2.632, 0.543, 16.846], [-8.417, 2.414, 17.068], [-4.835, -0.256, 17.013], [-1.26, 2.408, 17.05], [-0.504, 5.053, 17.517], [-7.666, -0.276, 17.519], [-4.087, 2.386, 17.486], [-9.884, -1.076, 17.709], [-6.284, 1.59, 17.679], [-2.706, 4.252, 17.672], [-0.43, 1.501, 19.106], [-7.601, 1.503, 19.102], [-4.016, 4.17, 19.076], [-9.806, 0.706, 19.286], [-6.218, 3.376, 19.278], [-2.639, 0.707, 19.27], [-1.888, 3.344, 19.738], [-9.057, -1.98, 19.755], [-5.472, 0.688, 19.735], [-0.498, 5.201, 19.931], [-7.675, -0.11, 19.939], [-4.086, 2.547, 19.901]]}}], "notes_on_the_results": {"notes": ["the search could add or remove atoms at the chemical potentials given, as if from a reservoir, and the interface energy includes what that gained; had the two crystals been their only source, with pure elements left over, the same cells would give 3.44 J/m², or less if those elements reacted in turn"]}, "run_times": ["structure search with the learned potential PET-MAD, 4 runs (197 to 249 atoms): 731 to 1,329 s each on 16 vCPUs (AMD EPYC, Intel Xeon).", "r²SCAN relaxation in our DFT code, 2 runs (197 to 226 atoms): 342 to 376 s each on 16 vCPUs (AMD EPYC).", "r²SCAN single point in our DFT code (226 atoms): 697 s on 16 vCPUs (AMD EPYC).", "r²SCAN single point in our DFT code (197 atoms): 194 s on 16 vCPUs (AMD EPYC)."]}